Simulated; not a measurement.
{"formula": "ScPoI", "space_group": "Pmmn", "property": "effective masses", "method": {"name": "r²SCAN+rVV10 without spin–orbit coupling or phonons, as the bare bands' conductivity masses, averaged over each edge's carriers at 300 K", "program": "The DFT code and BoltzTraP2 26.3.1"}, "notes": ["The layers lie in the ab plane.", "A carrier's mass is the harmonic mean over directions.", "The distance to the next band is the least at one k-point, among the states within 0.1 eV of the edge.", "Spin–orbit coupling on its heavy atoms can change the masses markedly.", "Values are capped at 50 mₑ. A heavier mass is only rough, and the interpolation's noise can make it far too light.", "Coordinates of k are in the reciprocal axes of the conventional cell.", "The remaining notes are on the crystal's structure and ground state.", "Nearly all the compounds of Po from which the hull is built are copies of like elements' compounds, so a missing competing phase is likelier than usual.", "The ground state's two gaps alone don't show whether spin–orbit coupling has inverted the bands.", "Without spin–orbit coupling, the gap in r²SCAN+rVV10 of a compound of Pb, Bi or Po can be far wider than the real one, as it is in PbTe and Bi₂Te₃.", "With spin–orbit coupling a gap in r²SCAN+rVV10 is usually too narrow, unless the bands are inverted, so it needn't be nearer the real one than the gap without."], "caution": "Some of these results are doubtful; see the notes after them.", "values": {"electron_mass_mₑ": 0.82, "electron_masses_by_direction_mₑ": {"along b": 0.55, "along a": 0.74, "along c": 2.0}, "electron_mass_within_layers_mₑ": 0.63, "electron_density_of_states_mass_mₑ": 1.7, "effective_density_of_conduction_states_at_300_K_per_cm3": 5.4e+19, "conduction_bottom_at": "zone-boundary point k = (0.5, 0, 0)", "distance_to_the_next_conduction_band_eV": 0.0, "hole_mass_mₑ": 0.36, "hole_masses_by_direction_mₑ": {"along a": 0.17, "along b": 0.4, "along c": "over 50"}, "hole_mass_within_layers_mₑ": 0.24, "hole_density_of_states_mass_mₑ": 1.0, "effective_density_of_valence_states_at_300_K_per_cm3": 2.6e+19, "valence_top_at": "Γ", "distance_to_the_next_valence_band_eV": 0.41}, "structure": {"origin_choice": 2, "cell": {"a": 4.12, "b": 5.991, "c": 8.464}, "sites": [["Sc", "2a", 0.25, 0.25, 0.1279], ["Po", "2b", 0.25, 0.75, 0.1288], ["I", "2b", 0.25, 0.75, 0.6315]], "relaxed_in": "r²SCAN+rVV10", "starting_structure": "a guess, made by putting other elements into another crystal's structure, with its cell estimated from like compounds, by learned potentials and a fit to DFT's volumes"}, "ground_state": {"method": "r²SCAN+rVV10", "program": "dft", "energy_above_hull_meV_per_atom": 11, "magnetic_order": "none"}, "notes_on_the_results": {"notes": ["Holes, whose edge lies at Γ: 0.17 mₑ along a, 0.40 along b and 250 along c, with a harmonic mean of 0.36. Within the layers the mass runs from 0.17 mₑ along a to 0.40 along b, with a harmonic mean of 0.24. Their density-of-states mass, with all bands and valleys, is 1.03 mₑ. At the edge's own wavevector, the next band lies 0.48 eV lower. Among the states within 0.1 eV of the edge, that vertical distance falls to about 0.41 eV.", "Spin–orbit coupling may invert these bands, which would make these masses false."], "on_the_method": {"known_error": "Spin–orbit coupling takes much of this crystal's gap, so these masses can be far off, which our tests don't cover."}}, "run_times": {"this_property": ["r²SCAN+rVV10 single point with band energies, 2 runs (6 atoms, 108 k-points): 14 s (bands at 60 k-points) and 24 s (bands at 2 k-points) on 4 vCPUs.", "r²SCAN+rVV10 single point with band energies, 5 runs (6 atoms, 108 k-points): from 9 s (bands at 251 k-points) to 21 s (bands at 320 k-points) on 16 vCPUs, summing to 85 s.", "BoltzTraP2, band interpolation and Boltzmann transport (6 atoms, 4 bands, 720 irreducible k-points): 20 s on 4 vCPUs (Intel Xeon).", "Together these used 27 vCPU-minutes."]}}